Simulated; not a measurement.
{"step": "Rh(EtCp)(cod)* → Rh(cod)* + (EtCp)*", "covered_by": "(EtCp)*, 2 in the cell, or 1.1 a nm²", "abbreviations": {"EtCp": "ethylcyclopentadienyl, C7H9", "cod": "1,5-cyclooctadiene, C8H12"}, "face": "Rh(211)", "about": "Part of a network of reactions for the thermal atomic layer deposition of Rh on itself. The slab was cut from the crystal at rev-vdW-DF2's lattice (a = 3.811 Å), and is 8.4 Å thick, with its lowest 50% of atoms held. It has (111) terraces three atoms wide, between (100) steps. In rev-vdW-DF2's tests of this slab with Cl, CO and an adatom, a finer k-mesh than the energies' moved an energy of adsorption by up to 0.02 eV (1.3%), a wider cell (where the site was the same) by 0.006 eV (0.4%), and more held layers by 0.03 eV (1.7%), where the percentages are of those energies' mean size. The clean slab has no moment in rev-vdW-DF2, but r²SCAN+rVV10 has a magnetic state that is 2 meV an atom lower, which isn't used.", "method": "Plane-wave PAW DFT in our DFT code. rev-vdW-DF2 made the structures and vibrations, from starts that learned potentials proposed, and r²SCAN+rVV10, optB88-vdW and RPBE are single points on those structures. optB88-vdW is close kin to rev-vdW-DF2, so their agreement shows little. RPBE has no dispersion, so it binds large fragments too weakly, to the slab and to each other. A star marks what is adsorbed. Energies are electronic, with no zero-point energy unless they say so. PET-MAD ran with D3 dispersion. The slab is Rh120, with its lowest 60 atoms held, in a cell of 1.78 nm² by 27.5 Å, with a dipole correction. Its k-mesh is 2×2 shifted for structures and 2×2 shifted for energies, which are extrapolated from a Gaussian smearing of 0.2 eV. Each energy had a search for lower electronic states. rev-vdW-DF2's also tested for a magnet, and the other methods have spin only where it found one. In a bond or a structure the slab's atoms are marked (s) and the layer's (l), and z is from the slab's highest atom under the layer alone. Atoms count as bonded within 1.22 times the sum of their covalent radii plus 0.1 Å, and hollows of different stacking aren't told apart. Wavenumbers are with the slab held still, so by the reduced mass the stretch of a bond to one of its atoms is too low, by up to about half where that atom is much the lighter. The layer is held still too, so the stretch of a heavy atom's bond to one of its light atoms can be several times too low. The layer's copies are spectators, and whatever the equation names is added to them. Every structure has that same count, which stay whole on the slab but are arranged anew, and its energy is taken against the layer alone, as its own search arranged it, which needn't be the lowest way. What is added can squeeze the spectators into the rest of a small cell, which can cost more than on a wide face at this coverage. Only a metal atom that is added, bare or in a complex, may bond to spectators, and not if one of its ligands is their like. Any other bond to one counts as another species, and so as another step. Whether such a layer would form, or last at a process's temperature, isn't tested here. Each reactant and product is at its lowest found, in a cell of its own with the whole layer. But Rh(EtCp)(cod)* was sought by landing the free molecule, so a lower form may lie behind a barrier. A path may pass through such a form, and the values still count from the given one.", "the_layer_alone_in_rev-vdW-DF2": {"copies_by_their_bonds": {"C to 1 Rh (×5)": 2}}, "search": "The learned potential PET-MAD began 32 scans, tried tops in 64 further arrangements of the spectators, and refined the lowest. A further search put DFT's top on the clean face among the spectators. DFT tried only the lowest few paths, and a lower one may exist. Moves between sites, of the spectators too, are taken to be faster than the step.", "known_errors": ["Against 15 barriers of small molecules on Ru, Rh, Ir and NiAl, derived from measurements (three are those of functionals that match molecular beams, one of them RPBE), the mean absolute error was 0.41 eV (46% of the mean size) in rev-vdW-DF2, 0.50 (55%) in r²SCAN+rVV10, 0.35 (39%) in optB88-vdW and 0.16 (18%) in RPBE. On average rev-vdW-DF2 put the 7 from the gas 0.56 eV (77%) too low, the 5 splittings on the surface 0.29 eV (31%) too low and the 3 recombinations 0.28 eV (22%) too high. In rev-vdW-DF2, 29 differences between them of over 0.2 eV (0.87 on average) were 58% off, and 86% had the right sign. So rev-vdW-DF2 missed our pass mark (0.2 eV and 25%, with differences under 50% off and 85% right in sign). RPBE met it. Trends between faces are barely tested. No measured case had a halogen, a precursor or a large ligand, or was on Mo or a silicide.", "In all 26 whole reactions that were checked against tabulated enthalpies (of metal halides, carbonyls and RuO₄), all four methods put the way from the gaseous precursor to the film too far uphill, by a mean 1.6 to 1.9 eV a molecule (47% to 57% of the mean size). Their spread doesn't show this error, and how it's shared among the steps is unknown.", "That check is of clean faces. Among spectators only two values were checked, water's binding among O on Ru and CO's barrier to burning among O on Rh (with 0.44 of a layer, against the measured 0.5), and the mean absolute error was 0.18 eV (20% of the mean size) in rev-vdW-DF2, 0.33 (37%) in r²SCAN+rVV10, 0.18 (21%) in optB88-vdW and 0.27 (30%) in RPBE. These are too few for a pass.", "A lower arrangement may exist. A fragment that is no step's reactant has seldom had such a start.", "Of 161 random states and tops on covered faces, a search twice as long from another seed found one lower by over 0.1 eV for 29 (18%), by 1.12 eV at most, and only a higher one for 25. It found one for 1 of the 2 that had none.", "In 14 random cases with no spin in the narrower cells, VASP's r²SCAN+rVV10 gave the saddles' heights over their two ends within 0.008 eV of this program's on average (1.0% of their mean size), and 0.04 eV at worst."], "outcome": "The top is a saddle that was converged on DFT's forces, with a negative curvature along its mode. DFT relaxations from its two sides gave the structures before and after it. Those could stop at 0.05 eV/Å, so either may be a shelf and no true minimum.", "top_above_the_reactants_eV": {"covered": {"rev-vdW-DF2": 0.18, "r²SCAN+rVV10": 0.08, "optB88-vdW": 0.36, "RPBE": 1.01, "range": "0.93 eV, 228% of their mean size (0.28 eV without RPBE)"}, "clean": {"rev-vdW-DF2": 0.45, "r²SCAN+rVV10": 0.51, "optB88-vdW": 0.47, "RPBE": 0.39}}, "top_above_the_free_molecule_eV": {"covered": {"rev-vdW-DF2": -2.46, "r²SCAN+rVV10": -3.04, "optB88-vdW": -2.44, "RPBE": 1.5, "range": "4.54 eV, 192% of their mean size (0.60 eV without RPBE)", "signs": "differ, but only by RPBE's"}, "clean": {"rev-vdW-DF2": -2.79, "r²SCAN+rVV10": -3.38, "optB88-vdW": -2.7, "RPBE": 0.7}}, "rise_of_the_top_from_the_clean_face_eV": {"rev-vdW-DF2": 0.34, "r²SCAN+rVV10": 0.34, "optB88-vdW": 0.25, "RPBE": 0.8, "range": "0.55 eV, 127% of their mean size (0.09 eV without RPBE)", "signs": "agree"}, "entrance": "PET-MAD pressed the molecule through the layer onto the slab and lifted it off in several ways, and DFT relaxed only the highest point of the lowest one or two, with the height of its centre held and springs that keep its bonds from stretching far, which can raise it. A point whose layer then moved by over 0.8 Å is passed over, so the easiest way in may be lower. It lay 5.3 Å from the slab, and at -0.18 eV against the free molecule in rev-vdW-DF2. So no clear barrier over the gas was seen, but the potential may hide one further in. The layer moved by up to 0.4 Å in that relaxation, so a point further in may lie higher.", "rates": {"about": "By transition-state theory, at kT/h over the highest in free energy of the top and the two sides, with no tunnelling, diffusion or count of equivalent paths. Where two fragments meet, a constant is per site, and is to be multiplied by both coverages. The adsorbate's atoms vibrate harmonically on a rigid slab, with imaginary modes and those under 50 cm⁻¹ raised to that, which understates the entropy of what is loosely bound. They leave out the layer's own vibrations and the entropy of its arrangements. The products apart have no energy here, so no rise to them is counted.", "°C": [200, 300, 400], "forward": {"rev-vdW-DF2_zero_point_change_to_the_top_eV": -0.13, "rev-vdW-DF2_prefactor_over_the_top_at_300_°C_per_s": "2.3e+12", "log10_rate_constant_per_s": {"rev-vdW-DF2": [11.8, 11.9, 12.0], "r²SCAN+rVV10": [12.9, 12.8, 12.8], "optB88-vdW": [9.8, 10.3, 10.7], "RPBE": [2.9, 4.6, 5.8], "range": [10.0, 8.2, 7.0], "range_without_RPBE": [3.1, 2.5, 2.1]}}, "from_the_gas": {"about": "Of an ideal gas that is trapped at every collision, and then either leaves or takes this step, on 15 sites a nm². It assumes a free way to where the path begins, which may be a ready hole in the layer, so the real chance may be orders of magnitude lower.", "collisions_per_site_and_s_at_10_Pa": [4600.0, 4200.0, 3900.0], "log10_chance_per_collision_if_the_way_in_is_free": {"rev-vdW-DF2": [0.0, 0.0, 0.0], "r²SCAN+rVV10": [0.0, 0.0, 0.0], "optB88-vdW": [0.0, 0.0, 0.0], "RPBE": [-20.6, -18.1, -16.2], "range": [20.6, 18.1, 16.2], "range_without_RPBE": [0.0, 0.0, 0.0]}}}, "in_rev-vdW-DF2": {"apart": {"Rh(EtCp)(cod)*": "Rh to 3 Rh; C to 1 Rh (×4)"}, "along_the_path": {"before": {"eV_against_the_top_on_the_structures_mesh": -0.03, "parting_Rh1–C16_Å": 2.19, "bonded": "Rh to 5 Rh; C to 1 Rh (×5); C to 2 Rh; H to 1 Rh"}, "top": {"eV_against_the_top_on_the_structures_mesh": 0.0, "parting_Rh1–C16_Å": 2.27, "bonded": "Rh to 5 Rh; C to 1 Rh (×5); C to 2 Rh; H to 1 Rh"}, "after": {"eV_against_the_top_on_the_structures_mesh": -1.38, "parting_Rh1–C16_Å": 3.23, "bonded": "Rh to 5 Rh; C to 1 Rh (×6); C to 2 Rh; H to 1 Rh"}}, "at_the_top": {"bonds_to_the_slab_Å": {"Rh1–Rh(s)": [2.68, 2.7, 2.73, 2.74, 2.75], "C9–Rh(s)": [2.16], "C10–Rh(s)": [2.27, 2.48], "C12–Rh(s)": [2.05], "C14–Rh(s)": [2.32], "C28–Rh(s)": [2.1], "C30–Rh(s)": [2.38], "H31–Rh(s)": [1.91]}, "own_bonds_Å": {"C2–C6": 1.54, "C6–C9": 1.51, "C9–C10": 1.48, "C10–C12": 1.47, "C12–C14": 1.47, "Rh1–C16": 2.27, "C9–C16": 1.49, "C14–C16": 1.48, "Rh1–C18": 2.22, "Rh1–C20": 2.3, "C18–C20": 1.4, "C20–C22": 1.51, "C22–C25": 1.54, "C25–C28": 1.51, "Rh1–C30": 2.27, "C28–C30": 1.49, "C30–H31": 1.15, "C30–C32": 1.53, "C18–C35": 1.52, "C32–C35": 1.54}, "bader_charge_e": -0.35, "bader_charges_e": {"Rh1": 0.23, "C2": 0.02, "C6": 0.04, "C9": -0.06, "C10": -0.14, "C12": -0.1, "C14": -0.1, "C16": -0.1, "C18": -0.08, "C20": -0.08, "C22": 0.03, "C25": 0.05, "C28": -0.09, "C30": -0.15, "C32": 0.06, "C35": 0.04}, "work_function_eV": {"the_layer_alone": 4.28, "with_it": 3.69}, "wavenumbers_cm-1": "130i 57 71 83 92 102 105 119 142 149 158 183 190 209 220 236 263 281 286 300 312 326 340 352 383 455 502 524 540 560 604 624 662 672 720 735 743 751 765 770 782 809 839 843 850 869 878 920 925 938 940 949 957 989 998 1016 1020 1036 1060 1090 1112 1123 1137 1153 1163 1179 1183 1196 1209 1252 1256 1257 1264 1277 1294 1296 1300 1306 1309 1339 1348 1350 1371 1393 1420 1422 1435 1444 1452 1477 2366 2613 2849 2855 2860 2865 2877 2887 2897 2928 2936 2946 2952 2967 2973 2987 2989 2998 3023 3065 3097", "to_the_nearest_spectators_Å": ["H3–H(l) 2.26", "H11–H(l) 2.28"], "structure_Å": "Rh1 0.00 0.00 0.98; C2 0.12 4.23 3.45; H3 -0.75 4.82 3.79; H4 1.03 4.77 3.76; H5 0.11 3.27 4.00; C6 0.09 4.01 1.93; H7 0.10 5.00 1.42; H8 -0.86 3.53 1.62; C9 1.24 3.16 1.44; C10 2.63 3.65 1.58; H11 2.83 4.62 2.09; C12 3.50 2.49 1.80; H13 4.36 2.53 2.48; C14 2.66 1.29 1.72; H15 3.02 0.39 2.21; C16 1.25 1.71 1.78; H17 0.73 1.53 2.74; C18 0.65 -0.75 2.96; H19 1.68 -0.42 3.05; C20 0.43 -1.90 2.19; H21 1.28 -2.31 1.63; C22 -0.60 -2.95 2.56; H23 -0.59 -3.73 1.75; H24 -0.20 -3.50 3.44; C25 -2.04 -2.51 2.84; H26 -2.70 -3.37 2.69; H27 -2.16 -2.22 3.90; C28 -2.52 -1.38 1.95; H29 -3.63 -1.36 1.88; C30 -1.95 -0.02 2.13; H31 -2.78 0.74 1.84; C32 -1.51 0.45 3.52; H33 -2.36 0.34 4.23; H34 -1.30 1.53 3.47; C35 -0.27 -0.29 4.07; H36 0.28 0.39 4.74; H37 -0.57 -1.15 4.69; Rh(s) -0.13 1.43 -1.37; Rh(s) 0.42 -1.20 -1.44; Rh(s) 2.27 0.57 -0.45; Rh(s) -2.32 1.00 0.01; Rh(s) -1.85 -1.66 -0.01; Rh(s) 1.70 3.23 -0.67; Rh(s) 3.58 4.96 0.00; Rh(s) 4.26 2.33 -0.10; H(l) -2.45 5.64 2.54; H(l) 1.66 6.58 2.14"}}, "notes": ["In RPBE the reactant lies above the free molecule at this structure, so barriers and rates from that state mean little there."], "doubts": ["Some of these results are doubtful; see the notes after them."], "notes_on_the_results": {"doubts": ["Rh(EtCp)(cod)* has a ring that lies on the surface, and holds its Rh by only one carbon, so it's well on the way to splitting.", "Rh(EtCp)(cod)* on the clean face has a ring that lies on the slab, and holds its Rh by only one carbon, so it's well on the way to splitting.", "In rev-vdW-DF2 1 of 5 starts of Rh(EtCp)(cod)* on the clean face didn't stay as they were. The lowest of those became Rh(cod)* + (EtCp)*, 1.08 eV below the given state, which may be short-lived."]}, "run_times": ["a search for a fragment's layers with the learned potential PET-MAD (280 atoms): 9,642 s on 16 vCPUs (AMD EPYC).", "anneals by molecular dynamics, and relaxations with a learned potential, and not DFT (152 atoms): 129 s on one shared H100.", "relaxations with a learned potential, and not DFT (152 atoms): 2 s on one shared H100.", "rev-vdW-DF2 relaxation of a slab in our DFT code, 4 runs (152 atoms): 391 to 1,142 s each on 16 vCPUs (AMD EPYC).", "rev-vdW-DF2 single point on a slab in our DFT code, with a search for lower electronic states, 4 runs (152 to 189 atoms): 90 to 1,671 s each on 16 vCPUs (AMD EPYC, Intel Xeon).", "a search for a fragment's poses with the learned potential PET-MAD (157 atoms): 3,440 s on 16 vCPUs (AMD EPYC).", "a search for a step's saddles with the learned potential PET-MAD, 3 runs (157 to 189 atoms): 1,885 to 4,130 s each on 16 vCPUs (Intel Xeon).", "a search for a fragment's poses among spectators with the learned potential PET-MAD (189 atoms): 3,659 s on 16 vCPUs (Intel Xeon).", "rev-vdW-DF2 search for a saddle and its ends in our DFT code, with the learned potential PET-MAD choosing the steps (189 atoms): 3,382 s on 16 vCPUs (AMD EPYC).", "r²SCAN+rVV10 single point on a slab in our DFT code, with a search for lower electronic states, 2 runs (152 to 189 atoms): 282 to 420 s each on 16 vCPUs (AMD EPYC).", "optB88-vdW single point on a slab in our DFT code, with a search for lower electronic states, 2 runs (152 to 189 atoms): 120 to 181 s each on 16 vCPUs (AMD EPYC).", "RPBE single point on a slab in our DFT code, with a search for lower electronic states, 2 runs (152 to 189 atoms): 94 to 104 s each on 16 vCPUs (AMD EPYC).", "rev-vdW-DF2 force constants of an adsorbate by finite differences in our DFT code, 7 runs (189 atoms): 1,896 to 5,021 s each on 16 vCPUs (AMD EPYC, Intel Xeon)."]}